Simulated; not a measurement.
{"series": "Ions by the loss of OtBu from Si(OtBu)X2, in the gas", "what_changes": "the ligand X", "about": "These values are gathered from the members' own records, and the series may have further members that aren't given here. A pair of members is compared in the methods that have both. The methods disagree on it if two put it in opposite orders, each by more than any stated margin, and it's otherwise too close to tell if one is within that margin. Signs are counted likewise. A percentage is null where the mean size is within the margin. Agreement between methods doesn't show that they're right.", "quantities": [{"quantity": "the threshold at 0 K of dissociative attachment, with the electron on what is lost, in eV", "methods_and_checks": ["A threshold is the least energy that an electron has to bring for the parts at rest, with no barrier or resonance calculated, and a negative one means that the step gives out energy. Single points in PySCF, in a triple-zeta basis with diffuse functions (quadruple zeta for CCSD(T)), on ωB97X-D3(BJ) structures, with a shared spin–orbit shift and, unless the value is vertical, zero-point energy. A member may never have been made. Each ion has the lowest form that any start reached. Other isomers weren't searched for, and may lie lower. Thresholds of attachment aren't checked against measurements."], "members": [{"member": "e⁻ + SiH2(OtBu) → SiH2 + OtBu⁻ (X = H)", "ωB97M-V": 1.86, "PBE0-D3(BJ)": 2.14, "r²SCAN-D4": 2.2, "B2GP-PLYP-D3(BJ)": 2.06, "CCSD(T)": 1.91}, {"member": "e⁻ + SiMe2(OtBu) → SiMe2 + OtBu⁻ (X = Me)", "ωB97M-V": 1.89, "PBE0-D3(BJ)": 2.16, "r²SCAN-D4": 2.21, "B2GP-PLYP-D3(BJ)": 2.08, "CCSD(T)": 1.96}, {"member": "e⁻ + SiF2(OtBu) → SiF2 + OtBu⁻ (X = F)", "ωB97M-V": 0.96, "PBE0-D3(BJ)": 1.3, "r²SCAN-D4": 1.39, "B2GP-PLYP-D3(BJ)": 1.22, "CCSD(T)": 1.1}, {"member": "e⁻ + SiCl2(OtBu) → SiCl2 + OtBu⁻ (X = Cl)", "ωB97M-V": 1.18, "PBE0-D3(BJ)": 1.46, "r²SCAN-D4": 1.51, "B2GP-PLYP-D3(BJ)": 1.41, "CCSD(T)": 1.28}, {"member": "e⁻ + Si(OMe)2(OtBu) → Si(OMe)2 + OtBu⁻ (X = OMe, methoxo)", "ωB97M-V": 0.93, "PBE0-D3(BJ)": 1.21, "r²SCAN-D4": 1.28, "B2GP-PLYP-D3(BJ)": 1.13}], "agreement": {"margin": 0.05, "all methods": {"on_each_member's_sign": {"agree": 5, "disagree": 0}, "on_each_pair's_order": {"agree": 8, "disagree": 0, "too_close_to_tell": 2}}, "PBE0-D3(BJ) against ωB97M-V": {"on_each_member's_sign": {"agree": 5, "disagree": 0}, "on_each_pair's_order": {"agree": 8, "disagree": 0, "too_close_to_tell": 2}, "mean_difference": 0.29, "mean_absolute_difference_as_percent_of_the_mean_size": 21.3, "mean_absolute_difference_in_changes_between_members_as_percent_of_their_mean_size": 5.0}, "r²SCAN-D4 against ωB97M-V": {"on_each_member's_sign": {"agree": 5, "disagree": 0}, "on_each_pair's_order": {"agree": 8, "disagree": 0, "too_close_to_tell": 2}, "mean_difference": 0.354, "mean_absolute_difference_as_percent_of_the_mean_size": 26.0, "mean_absolute_difference_in_changes_between_members_as_percent_of_their_mean_size": 8.5}, "B2GP-PLYP-D3(BJ) against ωB97M-V": {"on_each_member's_sign": {"agree": 5, "disagree": 0}, "on_each_pair's_order": {"agree": 8, "disagree": 0, "too_close_to_tell": 2}, "mean_difference": 0.216, "mean_absolute_difference_as_percent_of_the_mean_size": 15.8, "mean_absolute_difference_in_changes_between_members_as_percent_of_their_mean_size": 6.0}, "CCSD(T) against ωB97M-V": {"on_each_member's_sign": {"agree": 4, "disagree": 0}, "on_each_pair's_order": {"agree": 5, "disagree": 0, "too_close_to_tell": 1}, "mean_difference": 0.09, "mean_absolute_difference_as_percent_of_the_mean_size": 6.1, "mean_absolute_difference_in_changes_between_members_as_percent_of_their_mean_size": 8.6}}}, {"quantity": "the threshold at 0 K of dissociative ionisation, in eV", "methods_and_checks": ["A threshold is the least energy that an electron has to bring for the parts at rest, with no barrier or resonance calculated, and a negative one means that the step gives out energy. Single points in PySCF, in a triple-zeta basis with diffuse functions (quadruple zeta for CCSD(T)), on ωB97X-D3(BJ) structures, with a shared spin–orbit shift and, unless the value is vertical, zero-point energy. A member may never have been made. Each ion has the lowest form that any start reached. Other isomers weren't searched for, and may lie lower. The check that follows covers only the members that are marked as within it. On 16 measured thresholds of dissociative ionisation (of halomethanes, three hydrides and three carbonyls), ωB97M-V is off by a mean of 0.25 eV (2.1%), which passes the limit of 3% that was set beforehand, as do its trends."], "members": [{"member": "e⁻ + SiH2(OtBu) → SiH2⁺ + OtBu + 2 e⁻ (X = H)", "ωB97M-V": 12.68, "PBE0-D3(BJ)": 12.74, "r²SCAN-D4": 12.78, "B2GP-PLYP-D3(BJ)": 12.79, "CCSD(T)": 12.9}, {"member": "e⁻ + SiMe2(OtBu) → SiMe2⁺ + OtBu + 2 e⁻ (X = Me)", "ωB97M-V": 11.41, "PBE0-D3(BJ)": 11.39, "r²SCAN-D4": 11.4, "B2GP-PLYP-D3(BJ)": 11.55, "CCSD(T)": 11.69}, {"member": "e⁻ + SiF2(OtBu) → SiF2⁺ + OtBu + 2 e⁻ (X = F)", "ωB97M-V": 13.52, "PBE0-D3(BJ)": 13.57, "r²SCAN-D4": 13.54, "B2GP-PLYP-D3(BJ)": 13.68, "CCSD(T)": 13.75}, {"member": "e⁻ + SiCl2(OtBu) → SiCl2⁺ + OtBu + 2 e⁻ (X = Cl)", "ωB97M-V": 12.58, "PBE0-D3(BJ)": 12.59, "r²SCAN-D4": 12.55, "B2GP-PLYP-D3(BJ)": 12.73, "CCSD(T)": 12.8}, {"member": "e⁻ + Si(OMe)2(OtBu) → Si(OMe)2⁺ + OtBu + 2 e⁻ (X = OMe, methoxo)", "ωB97M-V": 11.31, "PBE0-D3(BJ)": 11.29, "r²SCAN-D4": 11.26, "B2GP-PLYP-D3(BJ)": 11.38}], "agreement": {"margin": 0.05, "all methods": {"on_each_member's_sign": {"agree": 5, "disagree": 0}, "on_each_pair's_order": {"agree": 10, "disagree": 0}}, "PBE0-D3(BJ) against ωB97M-V": {"on_each_member's_sign": {"agree": 5, "disagree": 0}, "on_each_pair's_order": {"agree": 10, "disagree": 0}, "mean_difference": 0.016, "mean_absolute_difference_as_percent_of_the_mean_size": 0.3, "mean_absolute_difference_in_changes_between_members_as_percent_of_their_mean_size": 4.0}, "r²SCAN-D4 against ωB97M-V": {"on_each_member's_sign": {"agree": 5, "disagree": 0}, "on_each_pair's_order": {"agree": 10, "disagree": 0}, "mean_difference": 0.006, "mean_absolute_difference_as_percent_of_the_mean_size": 0.3, "mean_absolute_difference_in_changes_between_members_as_percent_of_their_mean_size": 6.2}, "B2GP-PLYP-D3(BJ) against ωB97M-V": {"on_each_member's_sign": {"agree": 5, "disagree": 0}, "on_each_pair's_order": {"agree": 10, "disagree": 0}, "mean_difference": 0.126, "mean_absolute_difference_as_percent_of_the_mean_size": 1.0, "mean_absolute_difference_in_changes_between_members_as_percent_of_their_mean_size": 3.9}, "CCSD(T) against ωB97M-V": {"on_each_member's_sign": {"agree": 4, "disagree": 0}, "on_each_pair's_order": {"agree": 6, "disagree": 0}, "mean_difference": 0.238, "mean_absolute_difference_as_percent_of_the_mean_size": 1.9, "mean_absolute_difference_in_changes_between_members_as_percent_of_their_mean_size": 3.0}}}, {"quantity": "the threshold at 0 K of dissociative attachment, with the electron on what remains, in eV", "methods_and_checks": ["A threshold is the least energy that an electron has to bring for the parts at rest, with no barrier or resonance calculated, and a negative one means that the step gives out energy. Single points in PySCF, in a triple-zeta basis with diffuse functions (quadruple zeta for CCSD(T)), on ωB97X-D3(BJ) structures, with a shared spin–orbit shift and, unless the value is vertical, zero-point energy. A member may never have been made. Each ion has the lowest form that any start reached. Other isomers weren't searched for, and may lie lower. Thresholds of attachment aren't checked against measurements."], "members": [{"member": "e⁻ + SiH2(OtBu) → SiH2⁻ + OtBu (X = H)", "ωB97M-V": 2.66, "PBE0-D3(BJ)": 2.56, "r²SCAN-D4": 2.53, "B2GP-PLYP-D3(BJ)": 2.86, "CCSD(T)": 2.73}, {"member": "e⁻ + SiMe2(OtBu) → SiMe2⁻ + OtBu (X = Me)", "ωB97M-V": 3.34, "PBE0-D3(BJ)": 3.27, "r²SCAN-D4": 3.26, "B2GP-PLYP-D3(BJ)": 3.5, "CCSD(T)": 3.4}, {"member": "e⁻ + SiF2(OtBu) → SiF2⁻ + OtBu (X = F)", "ωB97M-V": 2.53, "PBE0-D3(BJ)": 2.51, "r²SCAN-D4": 2.6, "B2GP-PLYP-D3(BJ)": 2.77, "CCSD(T)": 2.73}, {"member": "e⁻ + SiCl2(OtBu) → SiCl2⁻ + OtBu (X = Cl)", "ωB97M-V": 1.88, "PBE0-D3(BJ)": 1.83, "r²SCAN-D4": 1.88, "B2GP-PLYP-D3(BJ)": 2.06, "CCSD(T)": 2.01}], "agreement": {"margin": 0.05, "all methods": {"on_each_member's_sign": {"agree": 4, "disagree": 0}, "on_each_pair's_order": {"agree": 5, "disagree": 1}}, "PBE0-D3(BJ) against ωB97M-V": {"on_each_member's_sign": {"agree": 4, "disagree": 0}, "on_each_pair's_order": {"agree": 5, "disagree": 0, "too_close_to_tell": 1}, "mean_difference": -0.06, "mean_absolute_difference_as_percent_of_the_mean_size": 2.3, "mean_absolute_difference_in_changes_between_members_as_percent_of_their_mean_size": 5.8}, "r²SCAN-D4 against ωB97M-V": {"on_each_member's_sign": {"agree": 4, "disagree": 0}, "on_each_pair's_order": {"agree": 5, "disagree": 1}, "mean_difference": -0.035, "mean_absolute_difference_as_percent_of_the_mean_size": 2.7, "mean_absolute_difference_in_changes_between_members_as_percent_of_their_mean_size": 15.1}, "B2GP-PLYP-D3(BJ) against ωB97M-V": {"on_each_member's_sign": {"agree": 4, "disagree": 0}, "on_each_pair's_order": {"agree": 6, "disagree": 0}, "mean_difference": 0.195, "mean_absolute_difference_as_percent_of_the_mean_size": 7.5, "mean_absolute_difference_in_changes_between_members_as_percent_of_their_mean_size": 5.8}, "CCSD(T) against ωB97M-V": {"on_each_member's_sign": {"agree": 4, "disagree": 0}, "on_each_pair's_order": {"agree": 5, "disagree": 0, "too_close_to_tell": 1}, "mean_difference": 0.115, "mean_absolute_difference_as_percent_of_the_mean_size": 4.4, "mean_absolute_difference_in_changes_between_members_as_percent_of_their_mean_size": 10.6}}}]}